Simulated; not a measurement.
{"formula": "Ti5VGa6", "space_group": "Immm", "property": "relaxed structure and formation energy", "method": {"name": "r²SCAN", "program": "dft", "known_error": "On magnetic metals in our tests, it missed measured formation enthalpies by 0.08 eV per atom and volumes by 2% on average. Its competing phases and elements may have used any of our builds. Put on one zero, their energies agreed within 0.13 meV per atom in nine of ten, but about one magnetic run in fifty ended in another state."}, "notes": ["A learned potential took the relaxation's first steps, and DFT finished it. No distortion of lower symmetry was looked for, except any that an order of spins or orbitals brings, so the crystal may be unstable against one.", "The hull is built from a list of measured and predicted phases of these elements, in the same method. Most of those were relaxed by a learned potential and then loosely by DFT, which in a few left the potential's cell as it was.", "In our tests the cohesive energies of 22 transition metals missed by 0.4 eV per atom on average, and a compound carries its elements' errors in proportion.", "The states at the Fermi level are averaged over about 0.1 eV.", "A label such as Ti1 counts that element's sites, in the structure's order.", "The formation energy is relative to ω-Ti (lower in r²SCAN than its usual form), bcc V and α-Ga.", "Our list of phases has no other structure of this formula, so none was compared.", "r²SCAN can give a metal moments that are too large, or that the real one lacks, and can choose the wrong order."], "structure": {"cell": {"a": 3.93, "b": 7.917, "c": 11.738}, "sites": [["Ti", "2a", 0, 0, 0], ["Ti", "4i", 0, 0, 0.3372], ["Ti", "4j", 0.5, 0, 0.1668], ["V", "2d", 0.5, 0, 0.5], ["Ga", "4h", 0, 0.2484, 0.5], ["Ga", "8l", 0, 0.2506, 0.1657]], "relaxed_in": "r²SCAN", "before_relaxation": {"source": "a calculated one from the Alexandria database", "space_group": "Immm", "cell": {"a": 3.946, "b": 7.933, "c": 11.811}, "sites": [["Ti", "2a", 0, 0, 0], ["Ti", "4i", 0, 0, 0.338], ["Ti", "4j", 0.5, 0, 0.1667], ["V", "2d", 0.5, 0, 0.5], ["Ga", "4h", 0, 0.249, 0.5], ["Ga", "8l", 0, 0.2506, 0.1658]]}}, "values": {"formation_energy_eV_per_atom": -0.487, "energy_above_hull_meV_per_atom": 7, "cohesive_energy_eV_per_atom": 4.25, "band_gap_eV": 0.0, "states_at_fermi_level_per_eV_per_atom": 0.47, "unenhanced_sommerfeld_coefficient_mJ_per_K2_per_mol_of_atoms": 1.1, "density_g_per_cm3": 6.44, "volume_Å3_per_atom": 15.22, "magnetic_order": "antiferromagnetic", "kind_of_order_is_decided_in_this_method": true, "net_moment_μB_per_formula_unit": 0.0, "dimensions_of_bonding": 3, "is_polar": false, "nearest_neighbours_Å": {"Ti–Ga": 2.74, "Ti–V": 2.74, "Ga–Ga": 2.76, "Ti–Ti": 2.77}, "neighbours": {"Ti1": "4 Ti at 2.77 Å and 8 Ga (4 at 2.78 and 4 at 2.80 Å) [cuboctahedron]", "Ti2": "2 V at 2.74 Å, 8 Ga (2 at 2.74, 4 at 2.79 and 2 at 2.83 Å) and 2 Ti at 2.80 Å [cuboctahedron]", "Ti3": "4 Ti (2 at 2.77 and 2 at 2.80 Å) and 8 Ga at 2.79 Å [cuboctahedron]", "V": "4 Ti at 2.74 Å and 8 Ga (4 at 2.77 and 4 at 2.78 Å) [cuboctahedron]", "Ga1": "6 Ti (2 at 2.74, 2 at 2.79 and 2 at 2.80 Å), 4 Ga at 2.76 Å and 2 V at 2.78 Å [cuboctahedron]", "Ga2": "4 Ga (2 at 2.76 and 2 at 2.79 Å), 1 V at 2.77 Å and 7 Ti (1 at 2.78, 5 at 2.79 and 1 at 2.83 Å) [cuboctahedron]"}, "shortest_distances_of_other_pairs_Å": {"V–V": 3.93}, "lowest_mixture_of_other_formulas": [{"formula": "TiGa", "space_group": "P4/mmm", "share_of_atoms": 0.611, "formation_energy_eV_per_atom": -0.527, "structure_is_from": "the Materials Project"}, {"formula": "Ti2Ga3", "space_group": "P4/m", "share_of_atoms": 0.278, "formation_energy_eV_per_atom": -0.507, "structure_is_from": "the Materials Project"}, {"formula": "V3Ga", "space_group": "Fm-3m", "share_of_atoms": 0.111, "formation_energy_eV_per_atom": -0.278, "structure_is_from": "our own calculations"}], "energy_above_that_mixture_meV_per_atom": 7}, "notes_on_the_results": {"notes": ["The relaxed crystal is itself among the listed phases, one from Alexandria."]}, "run_times": {"relaxation_and_ground_state": ["The learned potential PET-OMat, first guess at the structure, which DFT may not use (12 atoms): 8 s on 4 vCPUs (Intel Xeon).", "r²SCAN single point (12 atoms, 48 k-points, spin-polarised): 44 s on 4 vCPUs (AMD EPYC).", "r²SCAN relaxation, 2 runs (spin-polarised, 4 steps): 24 s (12 atoms, 288 k-points) and 42 s (24 atoms, 270 k-points) on 16 vCPUs (AMD EPYC).", "r²SCAN single point (12 atoms, 288 k-points, light settings): 14 s on 4 vCPUs (AMD EPYC).", "r²SCAN single point, 20 runs (spin-polarised): from 8 s (12 atoms, 288 k-points, light settings) to 63 s (24 atoms, 144 k-points, light settings) on 16 vCPUs, summing to 9.2 min.", "r²SCAN single point with band energies (24 atoms, 270 k-points, bands at 120 k-points, spin-polarised): 67 s on 16 vCPUs (AMD EPYC).", "Together these used 3.1 vCPU-hours."]}}